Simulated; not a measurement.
{"formula": "Sr2Pt2Ga", "space_group": "Immm", "property": "Bader charges", "method": {"name": "r²SCAN, with Bader's analysis of the density", "program": "our DFT code", "known_error": "In our tests on over 100 crystals, our DFT code's and VASP's mean charges of an element differed by 0.01 e in the median, and by about 0.3 e at most, in perchlorates, where our DFT code's match a calculation with all the electrons."}, "notes": ["A Bader charge is not an oxidation state: in a salt it's usually smaller, and in an alloy it also counts how the atoms share the space.", "Our own script averages the atoms' charges, and gives any maximum of the density on a bond between two like atoms of a non-metal or metalloid to those atoms.", "Electrons between the atoms, as in an electride, count as an atom's unless the density has a maximum there.", "The values leave out spin–orbit coupling."], "caution": "The crystal's structure or ground state is in some doubt; see the notes after the results.", "values": {"mean_charges_e": {"Sr": 1.34, "Pt": -1.36, "Ga": 0.05}, "mean_basin_volumes_Å3": {"Sr": 19.4, "Pt": 29.3, "Ga": 21.2}}, "structure": {"cell": {"a": 4.296, "b": 5.786, "c": 9.537}, "sites": [["Sr", "4i", 0, 0, 0.3072], ["Pt", "4g", 0, 0.2462, 0], ["Ga", "2b", 0, 0.5, 0.5]], "relaxed_in": "r²SCAN", "starting_structure": "a calculated one from the Alexandria database"}, "ground_state": {"method": "r²SCAN", "program": "our DFT code", "energy_above_hull_meV_per_atom": 32, "magnetic_order": "none"}, "notes_on_the_results": {"notes": ["The remaining notes are on the crystal's structure and ground state.", "The crystal lies 32 meV per atom above another structure of this formula, one built by analogy with a form of Sr₂Pt₂In, in space group C2/c."]}, "run_times": {"this_property": ["Our DFT code, r²SCAN single point with Bader charges (5 atoms, 784 k-points): 23 s on 4 vCPUs (AMD EPYC)."]}}